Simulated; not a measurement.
{"series": "Li through monolayer 1H-MoS₂ with two S vacancies, one in each face and as close as they can be, under biaxial tension", "what_changes": "the strain", "about": "These values are gathered from the members' own records, and the series may have further members that aren't given here. A pair of members is compared in the methods that have both. The methods disagree on it if two put it in opposite orders, each by more than any stated margin, and it's otherwise too close to tell if one is within that margin. Signs are counted likewise. A percentage is null where the mean size is within the margin. Agreement between methods doesn't show that they're right.", "quantities": [{"quantity": "the barrier for one neutral atom to pass through, from where it lands on the upper face (0 where it falls into the opening; a low one can hide a deep trap, as it leaves out the energy to get away), in eV", "methods_and_checks": ["Plane-wave PAW DFT in our DFT code, on a neutral, free-standing sheet. r²SCAN+rVV10 (in TaS₂ and NbS₂, rev-vdW-DF2) relaxed the minima and paths, which the learned potential PET-MAD-S 1.6 proposed, and the other functionals are single points at its structures. The barriers are unchecked, as we found no measured one for a metal's passage through a known opening. Against related measurements, mostly on supported sheets or bulk crystals, r²SCAN+rVV10 missed two of our marks. Taking a top under the free atom's energy plus 0.3 eV as passable, it gave 4 of 5 reported outcomes (3 of them inferred with DFT's help), but not the only one that was blocked, Au at bilayer silica. For K on graphene it gave a binding 46% (0.46 eV) stronger, and a height just over 7% lower, than those on graphite, against marks of 25% and 7%. It met our marks on 6 bond lengths in graphene's holes (1.2% off on average; 4 are EXAFS fits of N-doped carbon powders) and on adatoms' sites and magnetism (5 of 6 right, but not Co's site). The search can miss a lower path or minimum. A second one, with other random starts and twice the effort, moved 5 of 58 random cases' barriers by over 0.1 eV: one down by 0.4 eV (53%), and four up by 8 to 14%. Another learned potential led DFT to a barrier over 0.1 eV lower in 2 of 27 (by 4 to 5%), and to such a deeper minimum in 1 of 28 (by 7% of its binding). Cells about twice as large moved 10 barriers by 0.05 eV on average (1.5% of their mean, but 45% of the smallest), and their binding energies by up to 7%, though the cases that depend most on the k-mesh weren't among them. In 4 cases VASP, on the same structures, differed by up to 0.02 eV in the barrier (at most 8%) and up to 0.13 eV in the binding energy (29% of that one)."], "members": [{"member": "0%", "note": "The path crosses the sheet about 3.5 Å from the defect's middle, and so beside the opening.", "r²SCAN+rVV10": 4.64, "HSE06+rVV10": 4.6, "rev-vdW-DF2": 4.48, "RPBE": 4.55}, {"member": "2%", "note": "The path crosses the sheet about 3.5 Å from the defect's middle, and so beside the opening.", "r²SCAN+rVV10": 4.14, "HSE06+rVV10": 4.03, "rev-vdW-DF2": 4.05, "RPBE": 4.11}, {"member": "4%", "r²SCAN+rVV10": 2.57, "HSE06+rVV10": 1.76, "rev-vdW-DF2": 2.63, "RPBE": 2.77}, {"member": "6%", "r²SCAN+rVV10": 1.17, "HSE06+rVV10": 0.0, "rev-vdW-DF2": 1.69, "RPBE": 1.83}], "agreement": {"margin": 0.1, "all methods": {"on_each_member's_sign": {"agree": 3, "disagree": 0, "too_close_to_tell": 1}, "on_each_pair's_order": {"agree": 6, "disagree": 0}}, "HSE06+rVV10 against r²SCAN+rVV10": {"on_each_member's_sign": {"agree": 3, "disagree": 0, "too_close_to_tell": 1}, "on_each_pair's_order": {"agree": 6, "disagree": 0}, "mean_difference": -0.532, "mean_absolute_difference_as_percent_of_the_mean_size": 17.0, "mean_absolute_difference_in_changes_between_members_as_percent_of_their_mean_size": 34.1}, "rev-vdW-DF2 against r²SCAN+rVV10": {"on_each_member's_sign": {"agree": 4, "disagree": 0}, "on_each_pair's_order": {"agree": 6, "disagree": 0}, "mean_difference": 0.0825, "mean_absolute_difference_as_percent_of_the_mean_size": 6.6, "mean_absolute_difference_in_changes_between_members_as_percent_of_their_mean_size": 18.3}, "RPBE against r²SCAN+rVV10": {"on_each_member's_sign": {"agree": 4, "disagree": 0}, "on_each_pair's_order": {"agree": 6, "disagree": 0}, "mean_difference": 0.185, "mean_absolute_difference_as_percent_of_the_mean_size": 7.8, "mean_absolute_difference_in_changes_between_members_as_percent_of_their_mean_size": 20.7}}}, {"quantity": "the atom's binding energy in the deepest minimum that was found at the opening with the sheet's atoms in their places, from the free atom (positive where it binds), in eV", "methods_and_checks": ["Plane-wave PAW DFT in our DFT code, on a neutral, free-standing sheet. r²SCAN+rVV10 (in TaS₂ and NbS₂, rev-vdW-DF2) relaxed the minima and paths, which the learned potential PET-MAD-S 1.6 proposed, and the other functionals are single points at its structures. The barriers are unchecked, as we found no measured one for a metal's passage through a known opening. Against related measurements, mostly on supported sheets or bulk crystals, r²SCAN+rVV10 missed two of our marks. Taking a top under the free atom's energy plus 0.3 eV as passable, it gave 4 of 5 reported outcomes (3 of them inferred with DFT's help), but not the only one that was blocked, Au at bilayer silica. For K on graphene it gave a binding 46% (0.46 eV) stronger, and a height just over 7% lower, than those on graphite, against marks of 25% and 7%. It met our marks on 6 bond lengths in graphene's holes (1.2% off on average; 4 are EXAFS fits of N-doped carbon powders) and on adatoms' sites and magnetism (5 of 6 right, but not Co's site). The search can miss a lower path or minimum. A second one, with other random starts and twice the effort, moved 5 of 58 random cases' barriers by over 0.1 eV: one down by 0.4 eV (53%), and four up by 8 to 14%. Another learned potential led DFT to a barrier over 0.1 eV lower in 2 of 27 (by 4 to 5%), and to such a deeper minimum in 1 of 28 (by 7% of its binding). Cells about twice as large moved 10 barriers by 0.05 eV on average (1.5% of their mean, but 45% of the smallest), and their binding energies by up to 7%, though the cases that depend most on the k-mesh weren't among them. In 4 cases VASP, on the same structures, differed by up to 0.02 eV in the barrier (at most 8%) and up to 0.13 eV in the binding energy (29% of that one)."], "members": [{"member": "0%", "note": "The path crosses the sheet about 3.5 Å from the defect's middle, and so beside the opening.", "r²SCAN+rVV10": 2.67, "HSE06+rVV10": 2.81, "rev-vdW-DF2": 2.46, "RPBE": 2.21}, {"member": "2%", "note": "The path crosses the sheet about 3.5 Å from the defect's middle, and so beside the opening.", "r²SCAN+rVV10": 2.81, "HSE06+rVV10": 2.97, "rev-vdW-DF2": 2.57, "RPBE": 2.32}, {"member": "4%", "r²SCAN+rVV10": 2.95, "HSE06+rVV10": 3.16, "rev-vdW-DF2": 2.69, "RPBE": 2.44}, {"member": "6%", "r²SCAN+rVV10": 3.14, "HSE06+rVV10": 3.44, "rev-vdW-DF2": 2.78, "RPBE": 2.53}], "agreement": {"margin": 0.1, "all methods": {"on_each_member's_sign": {"agree": 4, "disagree": 0}, "on_each_pair's_order": {"agree": 5, "disagree": 0, "too_close_to_tell": 1}}, "HSE06+rVV10 against r²SCAN+rVV10": {"on_each_member's_sign": {"agree": 4, "disagree": 0}, "on_each_pair's_order": {"agree": 6, "disagree": 0}, "mean_difference": 0.203, "mean_absolute_difference_as_percent_of_the_mean_size": 7.0, "mean_absolute_difference_in_changes_between_members_as_percent_of_their_mean_size": 34.2}, "rev-vdW-DF2 against r²SCAN+rVV10": {"on_each_member's_sign": {"agree": 4, "disagree": 0}, "on_each_pair's_order": {"agree": 5, "disagree": 0, "too_close_to_tell": 1}, "mean_difference": -0.268, "mean_absolute_difference_as_percent_of_the_mean_size": 9.2, "mean_absolute_difference_in_changes_between_members_as_percent_of_their_mean_size": 30.3}, "RPBE against r²SCAN+rVV10": {"on_each_member's_sign": {"agree": 4, "disagree": 0}, "on_each_pair's_order": {"agree": 5, "disagree": 0, "too_close_to_tell": 1}, "mean_difference": -0.518, "mean_absolute_difference_as_percent_of_the_mean_size": 17.9, "mean_absolute_difference_in_changes_between_members_as_percent_of_their_mean_size": 30.3}}}]}